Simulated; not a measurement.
{"material": "amorphous Al₉₅Si₅ oxynitride with 23% N", "nominal_atomic_percent": {"Al": 40.12, "N": 13.29, "O": 44.48, "Si": 2.11}, "how_its_cells_were_made": "The learned potential PET-MAD-S 1.6 cooled 6 melts of about 98 atoms (starting temperature 3500 to 4300 K) at 78 to 94 K/ps, with its pressure corrected to DFT's, to 45% of their starting temperature, and then to 300 K in a few ps. VASP, in r²SCAN+rVV10 without spin, then relaxed each glass's atoms and volume at 0 K. Springs kept the hot anions from pairing. So fast a quench leaves more disorder than a real glass has, and the composition may really crystallise or unmix.", "cell": "Number 2 of 6. One cell's values scatter about the glass's.", "atoms_in_the_cell": {"Al": 39, "N": 13, "O": 43, "Si": 2}, "structure": {"method": "A learned potential's quench, last relaxed in r²SCAN+rVV10 by our DFT code.", "cubic_cell_side_angstrom": 10.254, "positions_angstrom": {"Al": [[4.77, 9.92, 4.46], [10.21, 5.16, 8.78], [8.64, 0.37, 1.32], [8.04, 4.2, 5.51], [2.79, 5.19, 9.41], [4.74, 8.6, 7.2], [0.59, 2.51, 2.72], [3.3, 4.41, 4.2], [8.28, 1.91, 3.87], [5.29, 3.26, 0.33], [4.19, 0.82, 6.67], [2.13, 2.82, 10.16], [1.65, 5.68, 6.55], [9.02, 9.26, 8.27], [3.49, 1.84, 2.34], [3.08, 8.15, 10.07], [7.73, 9.35, 5.6], [2.15, 0.95, 4.79], [5.98, 6.06, 4.93], [1.34, 8.0, 7.93], [0.94, 0.1, 9.98], [8.72, 1.75, 6.73], [1.39, 0.97, 7.64], [6.92, 8.41, 10.0], [4.0, 0.55, 9.76], [2.45, 9.21, 2.33], [10.12, 7.9, 0.66], [6.66, 0.92, 8.95], [0.68, 3.34, 5.76], [2.29, 6.46, 1.96], [6.0, 0.46, 1.64], [7.28, 4.05, 8.51], [1.82, 8.64, 5.22], [6.92, 6.82, 7.33], [10.02, 9.49, 3.57], [4.6, 5.34, 7.04], [5.41, 2.99, 4.64], [5.2, 7.86, 2.32], [9.33, 6.99, 5.37]], "N": [[4.71, 1.61, 0.98], [3.5, 9.37, 5.8], [3.16, 0.35, 3.32], [0.94, 7.35, 6.19], [7.7, 5.97, 5.8], [5.9, 6.44, 3.21], [2.28, 1.21, 9.3], [4.85, 4.58, 5.37], [5.02, 0.4, 8.2], [1.55, 8.89, 0.67], [3.01, 5.59, 7.72], [0.54, 9.66, 8.22], [7.04, 10.18, 0.23]], "O": [[8.56, 4.97, 9.14], [1.95, 2.36, 1.6], [5.61, 9.48, 2.91], [3.02, 6.46, 0.32], [4.17, 3.05, 3.39], [0.59, 6.84, 9.08], [3.69, 3.76, 9.98], [8.11, 0.56, 7.94], [6.02, 9.21, 5.64], [7.73, 3.21, 7.0], [0.17, 2.08, 7.03], [5.09, 1.37, 5.24], [9.34, 9.05, 1.91], [0.2, 4.75, 7.03], [9.91, 3.89, 2.31], [3.11, 8.32, 8.32], [7.41, 1.23, 2.45], [8.85, 8.53, 4.52], [0.79, 10.13, 5.13], [8.17, 0.8, 5.31], [9.77, 1.08, 3.02], [8.28, 5.9, 1.86], [5.23, 6.96, 6.38], [7.08, 3.26, 4.25], [4.23, 9.29, 0.44], [9.85, 1.02, 0.27], [1.43, 2.44, 4.27], [1.23, 4.24, 9.65], [8.71, 8.23, 9.71], [0.47, 6.44, 1.63], [9.81, 5.86, 4.08], [6.5, 2.7, 9.36], [2.56, 5.1, 2.85], [2.01, 4.48, 5.37], [9.33, 3.1, 4.99], [6.23, 7.28, 0.92], [1.28, 8.45, 3.47], [3.45, 7.75, 2.47], [6.1, 4.56, 1.11], [8.31, 8.24, 6.97], [6.15, 8.04, 8.44], [6.09, 5.26, 8.06], [2.61, 1.56, 6.46]], "Si": [[9.69, 5.46, 2.54], [6.67, 5.87, 1.82]]}}, "density": {"method": "The volume that VASP's r²SCAN+rVV10 gave after the learned potential's quench.", "known_error": "It was 4% from the measured density (root mean square) in 45 oxide glasses and dense films.", "g_per_cm3": 3.05}, "thermal_conductivity": {"method": "Calculated by the harmonic theory of Allen and Feldman, in r²SCAN+rVV10 without spin, by our plane-wave PAW DFT code. That relaxed the cell's atoms again at its volume, to 0.003 eV/Å, and found its force constants by perturbation theory, at 500 eV and Γ. They were interpolated to 4×4×4 wavevectors, with the long-ranged forces of the Born charges. A mode's diffusivity sums its couplings to the others by the heat flux, and we gave that sum's delta function a Gaussian's standard deviation of 1.6 meV, which is four spacings of the lower half of the modes. The modes have Bose–Einstein statistics, and the structure is frozen at every temperature. Anharmonicity, the long free paths of sound waves, any electrons' heat and a film's interfaces are left out.", "known_error": "It usually reads low, and it failed its check on films. For about 55 bulk oxide glasses at room temperature, it gave a median 0.8 of the measured value, and 0.65 to 1.1 for eight in ten. About a quarter of those were measured as diffusivities, which we multiplied by our own heat capacities. For 19 oxide and nitride films the median was 0.8 too, but that range was 0.5 to 1.6, and it predicted the changes between one laboratory's films no better than assuming none. In–Zn and In–Ga–Zn oxides read 0.45 to 0.75, and no oxide of Hf or Zr could be checked. Other temperatures are nearly unchecked, and the cold values can be much lower still, as Si₃N₄'s was at 100 K.", "cautions": ["Some of these results are doubtful; see the notes after them."], "at_300_k_w_per_m_k": 1.48, "along_x_y_and_z_at_300_k_w_per_m_k": [1.51, 1.51, 1.41], "by_temperature_w_per_m_k": {"100 K": 0.574, "150 K": 0.905, "200 K": 1.16, "250 K": 1.34, "300 K": 1.48, "400 K": 1.66, "500 K": 1.76, "600 K": 1.82}, "notes_on_the_results": {"cautions": ["In this cell, halving or doubling the Gaussian changes the value at 100 K by 11%."]}}, "dielectric_response": {"method": "Perturbation theory in r²SCAN+rVV10 by our DFT code, on a shifted 2×2×2 mesh, with the ions' part from the harmonic modes at Γ. One soft mode can dominate that part in a cell.", "known_error": "These weren't themselves checked against measurements. In 356 oxide cells both constants were a median 2% above those of a method in VASP, whose static constant erred by about 25% against measured oxides. That one was 1.6 to 1.8 times too high for five of nine films with much La or Zr, and only 0.4 to 0.6 of the four highest measured constants, those of Nb₂O₅, SrTa₂O₆, LaLuO₃ and a bismuth borate.", "electronic_dielectric_constant": 3.09, "static_dielectric_constant": 8.94, "mean_born_charges_e": {"Al": 2.67, "N": -2.21, "O": -1.92, "Si": 3.41}}, "run_times": ["r²SCAN+rVV10 relaxation, perturbation theory with a field and Allen–Feldman sums in our DFT code (97 atoms): 352 s on 16 vCPUs (AMD EPYC)."]}